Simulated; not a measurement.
{"formula": "MgTiNiCu", "space_group": "F-43m", "property": "optical response and colour of a metal", "method": {"name": "r²SCAN", "program": "dft", "known_error": "In our tests on 21 metals, its reflectance near 633 nm missed the measured one by 4 percentage points in the median, but by 19 to 28 in copper, TiN and AuAl₂, and in an earlier test by 38 in VN."}, "notes": ["The spectrum is that of independent particles, without local fields or spin–orbit coupling. The free electrons' damping isn't calculated, but taken as 0.1 eV. The transitions between bands are smeared by 0.1 eV, and their lifetimes, which would smooth peaks and dips, are left out.", "A reflectance is a flat surface's at normal incidence, and the colour is that of its mirror reflection in daylight. They and ε are means over polarisations. The film is free-standing and has that mean ε, and the sunlight is AM1.5G. The sphere is far smaller than the wavelength, and a value for a range is a mean over photon energy. The dip is the lowest clear local minimum from 390 to 750 nm, and its place is only rough.", "r²SCAN puts the filled d bands of Cu too high, so any transitions from them begin too low, in a true metal by some tenths of an eV.", "The lowest plasmon is taken as the first energy at which ε₁ rises through zero with an ε₂ under 2, or under 5 if that zero is sharp. The strongest peak of energy loss can lie far higher."], "values": {"unscreened_plasma_energy_of_free_electrons_eV": 4.51, "lowest_plasmon_eV": 5.47, "interband_onset_eV": null, "reflectance_percent": {"450 nm": 42, "550 nm": 57, "633 nm": 51, "650 nm": 50}, "permittivity_at_633_nm": {"ε1": 2.9, "ε2": 20}, "dip_in_reflectance": {"wavelength_nm": 450, "reflectance_percent": 42}, "interband_ε2": {"0.5 eV": 92, "0.75 eV": 38, "1 eV": 20, "1.25 eV": 13, "1.5 eV": 19, "2 eV": 20, "3 eV": 16, "5 eV": 6.4}, "colour_CIELAB": {"L*": 79, "a*": -7, "b*": 11, "C*": 13}, "sunlight_absorbed_by_an_opaque_piece_percent": 42, "daylight_through_a_10_nm_film_percent": 24, "absorption_of_a_small_sphere_in_water_um2_per_um3": {"400 to 700 nm": 16, "700 to 1350 nm": 7.3}, "mean_interband_ε2_from_800_to_2500_nm": 30}, "structure": {"cell": {"a": 6.05}, "sites": [["Mg", "4a", 0, 0, 0], ["Ti", "4b", 0.5, 0.5, 0.5], ["Ni", "4c", 0.25, 0.25, 0.25], ["Cu", "4d", 0.75, 0.75, 0.75]], "relaxed_in": "r²SCAN", "starting_structure": "a calculated one from the Alexandria database"}, "ground_state": {"method": "r²SCAN", "program": "dft", "energy_above_hull_meV_per_atom": 95, "magnetic_order": "none"}, "notes_on_the_results": {"notes": ["The mean ε₁ first rises through zero at 1.37 eV, but with an ε₂ of 16 that is too damped to count as a plasmon. The lowest zero that is sharp, or has little loss, is the plasmon at 5.47 eV.", "Up to 8 eV, the mean ε₂ of the transitions between bands has local peaks of 21 at 2.1 eV, 17 at 3.5 eV and 9.1 at 6.0 eV. It is already over 1 at 0.3 eV, the lowest energy that is looked at, so no onset is given. A clear window, in which it stays under 1 just above the plasmon, is looked for only where the plasmon lies under 5 eV.", "Between 0.5 and 5 eV, a small sphere of it in water absorbs with its most prominent peak at 2.59 eV, where its cross-section for each volume is 24 μm² per μm³ and ε is −1.1 + 11i. By 5 eV that cross-section has risen further, to 76. The sphere's plasmon needs ε₁ near −3.5 and a small ε₂."]}, "run_times": {"this_property": ["r²SCAN single point with independent-particle optics (4 atoms, 10×10×10 k-mesh, 59 bands, k·p interpolation between the k-points): 35 s on 4 vCPUs (Intel Xeon)."]}}